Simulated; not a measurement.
{"formula": "BaAg2ZrS4", "space_group": "I222", "property": "dielectric response", "method": {"name": "r²SCAN perturbation theory for the field, and r²SCAN+rVV10 finite displacements for the vibrations, at 0 K", "program": "dft", "known_error": "In our tests against measurements, in r²SCAN, electronic permittivities over 5, in transition metals' compounds, were typically 16% too high (12 crystals), and static ones under 20 in those compounds were 13% off (10, mostly measured at room temperature)."}, "notes": ["In our tests on crystals that have gaps under 1.5 eV and no Pb or Bi, the electronic permittivity was up to 40% off.", "The indices and the reflectance, at normal incidence, hold well below the gap and above the vibrations, and the polarisability is by Clausius and Mossotti's relation. A single permittivity is a mean over directions, and the single index and the reflectance follow from the mean electronic permittivity. The principal indices are listed lowest first, and the birefringence is their spread.", "Tensors have x along a and y in the plane of a and b, and a Born tensor is that of the atom at its site's listed position, with a row for each direction of the field.", "The listed frequencies are harmonic, at Γ and transverse, with each degenerate set given once. Stability away from Γ wasn't calculated.", "The static permittivity is for a cell that keeps its shape, so it leaves out any part from a piezoelectric strain.", "The remaining notes are on the crystal's structure and ground state.", "r²SCAN+rVV10 puts Cu's and Ag's filled d levels too high, so such a compound's gap is typically 0.6 to 1.1 eV too narrow, and can close."], "caution": "Some of these results are doubtful; see the notes after them.", "values": {"static_permittivity": 12.7, "electronic_permittivity": 6.52, "ionic_permittivity": 6.2, "refractive_index": 2.55, "principal_refractive_indices": [2.509, 2.562, 2.589], "birefringence": 0.08, "reflectance_below_the_gap": 0.191, "electronic_polarisability_Å3_per_formula_unit": 30.6, "static_permittivity_tensor": [[11.4, 0, 0], [0, 14.7, 0], [0, 0, 12.0]], "electronic_permittivity_tensor": [[6.7, 0, 0], [0, 6.56, 0], [0, 0, 6.3]], "born_charges_e": [{"site": "Ag", "mean": 0.96, "tensor": [[1.04, 0.11, 0], [0.12, 1.2, 0], [0, 0, 0.64]]}, {"site": "Ba", "mean": 2.81, "tensor": [[2.35, 0, 0], [0, 2.99, 0], [0, 0, 3.08]]}, {"site": "Zr", "mean": 3.78, "tensor": [[3.93, 0, 0], [0, 3.18, 0], [0, 0, 4.24]]}, {"site": "S", "mean": -2.13, "tensor": [[-2.09, 0.83, -0.46], [0.63, -2.14, 0.71], [-0.4, 0.72, -2.15]]}], "infrared_active_frequencies_cm-1": [46, 48, 58, 60, 72, 95, 114, 114, 140, 148, 177, 256, 273, 277, 350, 356, 357], "permittivity_that_each_adds": [0.0, 0.23, 0.76, 0.63, 1.03, 0.12, 0.82, 0.0, 0.32, 0.28, 0.42, 0.02, 0.24, 0.17, 0.42, 0.37, 0.36], "other_optical_frequencies_cm-1": [89, 150, 218, 354], "highest_polar_longitudinal_frequency_cm-1": 389}, "structure": {"cell": {"a": 6.613, "b": 7.245, "c": 8.259}, "sites": [["Ag", "4i", 0, 0, 0.3257], ["Ba", "2b", 0.5, 0, 0], ["Zr", "2d", 0, 0.5, 0], ["S", "8k", 0.1997, 0.3009, 0.1729]], "relaxed_in": "r²SCAN+rVV10", "starting_structure": "a calculated one from the Alexandria database"}, "ground_state": {"method": "r²SCAN+rVV10", "program": "dft", "energy_above_hull_meV_per_atom": 71, "magnetic_order": "none"}, "notes_on_the_results": {"notes": ["The least direct gap is only 1.30 eV in r²SCAN+rVV10, whose gaps are usually too narrow, so the electronic permittivity and the figures that grow with it may be too large. In our tests r²SCAN's ε∞ was 7% above measurement in GaAs, but 29% in Cu₂O, whose band edge has d states.", "Of the 6.20 that the ions add to the mean permittivity, 1.03 comes from the vibration at 72 cm⁻¹ (kinetic energy 53% Ba, 24% Ag and 18% S), 0.82 from that at 114 cm⁻¹ (55% Ba, 24% Zr and 21% S) and 0.76 from that at 58 cm⁻¹ (78% Ag). The lowest vibration that adds 0.1 or more is at 48 cm⁻¹ (62% Ag, 20% Ba and 12% S), and adds 0.23. The polar vibrations' mean frequency, weighted by what each adds and taken over inverse squares, is 86 cm⁻¹.", "The lowest optical vibration's kinetic energy is 55% Ag and 37% Ba, and the highest one's 69% S and 31% Zr."]}, "run_times": {"this_property": ["r²SCAN+rVV10 finite-difference Γ-point phonons with their ground state (8 atoms, 5×5×5 k-mesh): 35 s on 16 vCPUs (AMD EPYC).", "r²SCAN DFPT permittivity and Born charges with their ground state (8 atoms, 5×5×5 k-mesh, further k-points of its own for the field's response): 27 s on 16 vCPUs (AMD EPYC).", "Together these used 17 vCPU-minutes."]}}